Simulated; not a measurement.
{"formula": "Ni3As2", "space_group": "C2/m", "property": "band gap", "method": {"name": "HSE06, without phonons or spin–orbit coupling", "program": "dft", "known_error": "In our tests HSE06 closed several narrow gaps, of up to 0.3 eV, and an optical one of 0.75 eV. A zero can also be false where the real crystal has a lower symmetry."}, "values": {"band_gap_eV": 0.0}, "structure": {"cell": {"a": 11.989, "b": 3.507, "c": 7.971, "beta": 129.06}, "sites": [["Ni", "2a", 0, 0, 0], ["Ni", "2d", 0, 0.5, 0.5], ["Ni", "4i", 0.1029, 0, 0.7996], ["Ni", "4i", 0.1988, 0, 0.574], ["As", "4i", 0.2526, 0, 0.181], ["As", "4i", 0.4388, 0, 0.7327]], "relaxed_in": "r²SCAN", "starting_structure": "a guess, made by putting other elements into another crystal's structure, and relaxing or resizing it with learned potentials"}, "ground_state": {"method": "r²SCAN", "program": "dft", "energy_above_hull_meV_per_atom": 82, "band_gap_eV": 0.0, "magnetic_order": "none"}, "notes_on_the_results": {"notes": ["The remaining notes are on the crystal's structure and ground state.", "Another structure of this formula, one from Alexandria in space group Ibam, lies 52 meV per atom below the crystal."]}, "run_times": {"this_property": ["HSE06 single point with band energies (10 atoms, 135 k-points, bands at 11 k-points): 53 s on 16 vCPUs (Intel Xeon)."]}}